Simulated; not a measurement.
{"formula": "Na2TlMnCl8", "space_group": "P-1", "property": "refractive index and optical absorption", "method": {"name": "r²SCAN+U+rVV10 by independent particles, moved to HSE06's gap, without excitons, local fields, phonons or spin–orbit coupling", "program": "dft", "known_error": "We have no test on magnets, and in our tests on 54 other crystals with direct gaps over 1.2 eV, it missed the refractive index measured below the gap by 3% on average."}, "notes": ["In a magnet one shift for all transitions is crude, and those within an ion's own shell, which colour many such crystals, are missing. If p, d or f levels of Tl form a band edge, spin–orbit coupling mixes them, which can brighten a weak or forbidden transition, though not one that parity forbids, and can shrink the spread between polarisations.", "The onsets share the error of HSE06's gap. In our tests on 44 magnetic insulators of 3d metals, HSE06 missed the measured gap, mostly an edge of absorption, by 0.7 eV on average, and was usually too wide.", "Coordinates of k are in the reciprocal axes of the conventional cell.", "The remaining notes are on the crystal's structure and ground state.", "In our tests on five chlorides and bromides, the gap in r²SCAN with a U was up to 1.5 eV too narrow.", "r²SCAN+U+rVV10 can choose the wrong magnetic order, or give one to a crystal that really has none."], "caution": "The crystal's structure or ground state is in some doubt; see the notes after the results.", "structure": {"cell": {"a": 6.059, "b": 6.865, "c": 7.69, "alpha": 89.51, "beta": 89.22, "gamma": 68.76}, "sites": [["Na", "2i", 0.3739, 0.4744, 0.7454], ["Tl", "1a", 0, 0, 0], ["Mn", "1b", 0, 0, 0.5], ["Cl", "2i", 0.0561, 0.2447, 0.7524], ["Cl", "2i", 0.0893, 0.2053, 0.2845], ["Cl", "2i", 0.3883, 0.7904, 0.513], ["Cl", "2i", 0.4236, 0.7721, 0.9752]], "relaxed_in": "r²SCAN+U+rVV10 (U = 1.7 eV on Mn)", "starting_structure": "a calculated one from the Alexandria database"}, "values": {"refractive_index_at_long_wavelengths": 1.88, "electronic_permittivity": 3.55, "refractive_index_at_589_nm": 2.0, "refractive_index_at_589_nm_by_polarisation": {"at 45° from b": 1.82, "at 43° from c": 2.05, "at 39° from a": 2.11}, "birefringence_at_long_wavelengths": 0.211, "birefringence_at_589_nm": 0.288, "abbe_number": null, "onset_of_direct_absorption_at_1_per_μm_eV": 2.35, "onset_above_band_gap_eV": 0.05, "onset_of_direct_absorption_at_10_per_μm_eV": 3.01, "direct_absorption_at_589_nm_per_μm": 0, "efficiency_of_an_ideal_solar_cell_0.5_μm_thick_by_direct_absorption_percent": 14.0}, "ground_state": {"method": "r²SCAN+U+rVV10", "program": "dft", "energy_above_hull_meV_per_atom": 25, "magnetic_order": "ferromagnetic", "kind_of_order_is_decided_in_this_method": false}, "notes_on_the_results": {"notes": ["Every transition is moved up by 1.09 eV, which makes the least direct gap 2.32 eV, as in HSE06. The band gap in HSE06 is 2.30 eV, and without phonons nothing is absorbed between the two.", "The transition across r²SCAN+U+rVV10's least direct gap, at a point near k = (0.37, 0, 0.06), is forbidden or nearly so: its Kane energy 2|p|²/m is under 0.01 eV. No transition at that point up to 3.0 eV higher has a mean Kane energy of 1 eV.", "Some polarisation reaches 1 per μm at 2.33 eV, and each has done so by 2.55 eV. But they don't all reach it at once until 2.86 eV.", "Up to 9 eV, the mean ε₂, smoothed by 0.1 eV, has peaks of 1.2 at 3.0 eV, 2.0 at 4.7 eV, 3.0 at 6.0 eV and 2.8 at 6.6 eV.", "The mean index rises by 0.1220 from 656 to 486 nm, for an Abbe number of 8.2, which doesn't count, since the crystal absorbs at or near those wavelengths.", "Sunlight (AM1.5G) offers 9.0 mA/cm² above the band gap of 2.30 eV, of which a film 500 nm thick on a mirror, with no reflection at its front, absorbs 7.6. With only the radiative loss of a perfect absorber with that gap, a film's efficiency would be 14.0%.", "The remaining notes are on the crystal's structure and ground state.", "The magnetic order is undecided, since the lowest states are too close to rank with confidence."]}, "run_times": {"this_property": ["HSE06 single point with band energies (12 atoms, 24 k-points, bands at 6 k-points, spin-polarised): 49 s on 16 vCPUs (Intel Xeon).", "r²SCAN+U+rVV10 single point with independent-particle optics (12 atoms, 160 k-points, 113 bands, k·p interpolation between the k-points, spin-polarised): 2.3 min on 16 vCPUs (Intel Xeon).", "r²SCAN+U+rVV10 single point with independent-particle optics (12 atoms, 160 k-points, 1 k-point for the optics, 24 empty bands, spin-polarised): 66 s on 16 vCPUs (Intel Xeon).", "Together these used 67 vCPU-minutes."]}}